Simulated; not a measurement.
{"formula": "La2CoAuN", "space_group": "P4/mmm", "property": "magnetocrystalline anisotropy and orbital moments", "method": {"name": "r²SCAN with spin–orbit coupling, in the projected form, by second variation, summed by tetrahedra", "program": "dft", "known_error": "On 20 ferromagnetic metals in our tests, given their measured structures and orders, it had the measured easy direction for 16 and the anisotropy constant within a factor of two for 10, but another order can reverse its sign. r²SCAN has no unique form for spins that can tilt. On 60 random magnets with small cells, in the DFT code but with smearing, older PAW data and coarser k-meshes, the spin–orbit part in its multicollinear form, which we trust less, differed from the projected form's by a median of 21%, and had the other sign for 6. In the projected form, second variation came within 10% of self-consistent runs for 56 of the 58 of those that had both."}, "notes": ["With so heavy an element, second variation can be a third off a self-consistent result.", "The anisotropy is for 0 K, and includes the dipolar energy. We haven't tested the orbital moments against measurements.", "The remaining notes are on the crystal's structure and ground state.", "r²SCAN can give a metal moments that are too large, or that the real one lacks, and can choose the wrong order.", "r²SCAN puts the magnetic metals Cr, Fe and Co too low in energy beside many of their compounds, so this crystal's energy above the hull may be too high."], "values": {"anisotropy_constant_MJ_per_m3": 0.35, "anisotropy_energy_meV_per_magnetic_atom": 0.22, "easy_axis": "a", "hard_axis": "c", "direction_is_clear_of_the_k_point_error": true, "orbital_moments_μB": {"spins along a": {"La": -0.011, "Co": 0.092, "N": 0.002}, "spins along b": {"La": -0.017, "Co": 0.085, "N": 0.002}}}, "structure": {"cell": {"a": 5.272, "c": 3.682}, "sites": [["La", "2e", 0, 0.5, 0.5], ["Co", "1a", 0, 0, 0], ["Au", "1c", 0.5, 0.5, 0], ["N", "1b", 0, 0, 0.5]], "relaxed_in": "r²SCAN", "starting_structure": "a calculated one from the Alexandria database"}, "ground_state": {"method": "r²SCAN", "program": "dft", "energy_above_hull_meV_per_atom": 109, "magnetic_order": "antiferromagnetic"}, "notes_on_the_results": {"notes": ["In the calculated order, spins are parallel out to 3.68 Å, and opposed in half of the Co–Co pairs at 5.27 Å and in half at 6.43 Å. The real crystal's pattern can be another.", "Spin–orbit coupling is added to the collinear state by second variation. In r²SCAN the spin moments within atomic spheres are La ±0.05 and 0.00; Co ±1.52; N ±0.14 μB.", "The easiest direction is a. Spins along b cost 0.221 meV per magnetic atom more, and along c, the hardest, 0.300. The barrier between the first two is K = 0.346 MJ/m³, to within about 0.059 from the k-points and how they are summed. The order has less symmetry than the crystal, and this is for the domain whose spins are reversed by the shortest step along b and kept by that along a.", "In meV per magnetic atom, the energy along b less that along a is made of +0.280 from spin–orbit coupling in second variation with smearing, −0.065 from removing the smearing and +0.006 from the dipolar fields between the atoms (without a sample's shape). Half the change in each element's spin–orbit energy is La +0.065, Co +0.004, Au +0.286, N +0.001. That splits what two elements cause together equally between them, and would add up to the first part if second order were exact.", "Orbital moments are means over a site's atoms, projected on orthogonalised (Löwdin) atomic orbitals, in second variation, and positive where parallel to the atom's spin.", "The dipolar part is summed over the spin density of the run without spin–orbit coupling. It leaves out each atom's field on itself, taking an atom to be all the points that lie nearest to it. With touching spheres as the atoms, it would be +0.007 meV per magnetic atom, in place of +0.006.", "In its projected form, r²SCAN sees the spin density only along the direction that is being tested, so a tilt of the spins away from that direction has no exchange field.", "The finest k-mesh has 5,832 points. The directions' energies are summed on it by tetrahedra, which have no smearing but converge more slowly with the k-mesh. The density, the spin and orbital moments and the elements' shares have a Gaussian smearing of 0.1 eV. The PAW data and the cutoff, of 561 eV, are the defaults of the DFT code."]}, "run_times": {"this_property": ["r²SCAN single point (10 atoms, 216 k-points, spin-polarised): 70 s on 4 vCPUs (Intel Xeon).", "NumPy and SciPy, dipolar sum over the spin density: 10 s on 4 vCPUs (Intel Xeon).", "r²SCAN single point with force-theorem magnetic anisotropy, continued from the converged state, 2 runs (10 atoms, 216 k-points, spin-polarised): 12 min (1,728-point k-mesh for the non-self-consistent bands) and 29 min (5,832-point k-mesh for the non-self-consistent bands) on 4 vCPUs (Intel Xeon).", "Together these used 2.9 vCPU-hours."]}}